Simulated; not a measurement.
{"formula": "Ce3Pd3Bi4", "space_group": "I-43d", "property": "relaxed structure and ground state", "method": {"name": "PBE+D3", "program": "dft", "in_general": "The crystal is relaxed with density functional theory in a plane-wave PAW code, using PBE+D3, with spin. That is PBE, a GGA functional, with the D3(BJ) correction for dispersion forces. DFT starts from a learned potential's guess (PET-MAD or PET-OMat) where that lies near the starting structure, and from the starting structure too where the guess goes far. A few collinear magnetic orders are tried wherever a moment survives, and the relaxation keeps the starting symmetry unless such an order lowers it. All this is at 0 K, for perfectly ordered crystals, without zero-point energy, spin–orbit coupling or a Hubbard U.", "caveats": ["Spin–orbit coupling, which is left out, may narrow or close this gap. In our tests on 266 insulators with bismuth, pooled over methods from PBE and r²SCAN to hybrids and G₀W₀, it took 0.45 eV off the gap in the median, and up to 1.7."]}, "notes": ["Ce's 4f electrons are in the valence. Functionals often place such levels poorly, and we haven't tested PBE+D3 on them."], "values": {"volume_Å3_per_atom": 24.39, "density_g_per_cm3": 10.72, "formation_energy_eV_per_atom": -0.781, "band_gap_eV": 0.21, "least_direct_gap_eV": 0.26, "magnetic_order": "none"}, "structure": {"cell": {"a": 9.919}, "sites": [["Ce", "12a", 0.375, 0, 0.25], ["Pd", "12b", 0.875, 0, 0.25], ["Bi", "16c", 0.0876, 0.0876, 0.0876]], "relaxed_in": "PBE+D3", "starting_structure": "a calculated one from the Materials Project", "before_relaxation": {"space_group": "I-43d", "cell": {"a": 10.017}, "sites": [["Ce", "12a", 0.375, 0, 0.25], ["Pd", "12b", 0.875, 0, 0.25], ["Bi", "16c", 0.0849, 0.0849, 0.0849]]}}, "notes_on_the_results": {"notes": ["Relaxed Ce₃Pd₃Bi₄: space group I-43d, 20 atoms in the primitive cell, 24.39 Å³ per atom, 10.72 g/cm³", "Neighbours: Ce has 4 Pd at 3.04 Å and 8 Bi (4 at 3.39 and 4 at 3.48 Å). Pd has 4 Bi at 2.79 Å and 4 Ce at 3.04 Å. Bi has 3 Pd at 2.79 Å and 6 Ce (3 at 3.39 and 3 at 3.48 Å). The shortest Bi–Bi distance is 3.66 Å.", "Formation energy: −0.781 eV per atom, from fcc Ce (space group Fm-3m), fcc Pd (space group Fm-3m) and rhombohedral Bi (space group R-3m).", "Magnetism: no moments survive from a start with parallel spins.", "Band gap (PBE+D3): 0.21 eV, indirect, from H to a point near k = (0.2, 0, 0). The least direct gap is 0.26 eV, at a point near k = (0.8, 0, 0). Spin–orbit coupling, which is left out, may narrow or close this gap. In our tests on 266 insulators with bismuth, pooled over methods from PBE and r²SCAN to hybrids and G₀W₀, it took 0.45 eV off the gap in the median, and up to 1.7. Here k is in the reciprocal axes of the conventional cell."]}, "run_times": {"this_calculation": ["PBE+D3 single point, 5 runs (20 atoms): from 6 s (3×3×3 k-mesh, light settings) to 84 s (3×3×3 k-mesh, spin-polarised) on 4 vCPUs, summing to 4.0 min.", "PBE+D3 relaxation (20 atoms, 32 k-points, 7 steps): 96 s on 4 vCPUs (AMD EPYC).", "PBE+D3 single point with band energies, 3 runs (20 atoms, 4×4×4 k-mesh): from 2.0 min (bands at 17 k-points) to 3.7 min (bands at 34 k-points) on 4 vCPUs (Intel Xeon), summing to 9.4 min.", "s-dftd3, D3 dispersion energies at several volumes (20 atoms): 1 s on 4 vCPUs (AMD EPYC).", "Together these used 60 vCPU-minutes."]}}